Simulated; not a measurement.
{"formula": "Cs2CuCmCl6", "space_group": "Fm-3m", "property": "relaxed structure and formation energy", "method": {"name": "r²SCAN+rVV10", "program": "dft", "known_error": "On compounds of Pa to Cm in our tests, with or without rVV10, it missed over 50 measured formation enthalpies by 0.07 to 0.08 eV per atom and 147 volumes by 2.2% on average."}, "notes": ["DFT took every step of the relaxation. No distortion of lower symmetry was looked for, except any that an order of spins or orbitals brings, so the crystal may be unstable against one.", "The values with spin–orbit coupling rest on a further run, with no atom moved and the spins started along c. All the others leave it out. With Pa to Cm we haven't tested the coupling's effect on the formation energy against measurement, and it can differ much between functionals and between programs.", "The hull is built from a list of measured and predicted phases of these elements, in the same method. Most of those were relaxed by a learned potential and then loosely by DFT, which in a few left the potential's cell as it was.", "In our tests the cohesive energies of 22 transition metals missed by 0.4 eV per atom on average, and a compound carries its elements' errors in proportion.", "In our tests the cohesive energies of Th to Cm missed by up to 1 eV per atom.", "The density takes Cm's mass number as 247.", "Our list of phases has no other structure of this formula, so none was compared.", "Nearly all the compounds of Cm from which the hull is built are copies of like elements' compounds, so a missing competing phase is likelier than usual.", "r²SCAN binds monovalent Cu in halides too weakly against divalent Cu and the metal, by 0.3 to 0.5 eV for each Cu atom in our tests against measurement. So it makes the real CuCl, CuBr and CuI unstable, and halides with less Cu too stable.", "Curium has no stable isotope, so this crystal is radioactive.", "Its gap is called direct or indirect in the zone of the magnetic cell, which is twice as large as the crystal's primitive cell and folds its bands.", "The gap of a halide in r²SCAN+rVV10 is typically 25 to 35% too narrow, by our tests.", "With spin–orbit coupling a gap in r²SCAN+rVV10 is usually too narrow, so it needn't be nearer the real one than the gap without.", "r²SCAN+rVV10 can choose the wrong magnetic order, or give one to a crystal that really has none."], "caution": "Some of these results are doubtful; see the notes after them.", "structure": {"cell": {"a": 10.421}, "sites": [["Cs", "8c", 0.25, 0.25, 0.25], ["Cu", "4a", 0, 0, 0], ["Cm", "4b", 0.5, 0.5, 0.5], ["Cl", "24e", 0.242, 0, 0]], "relaxed_in": "r²SCAN+rVV10", "before_relaxation": {"source": "a guess, made by putting other elements into another crystal's structure, with its cell estimated from like compounds, by learned potentials and a fit to DFT's volumes", "space_group": "Fm-3m", "cell": {"a": 10.474}, "sites": [["Cs", "8c", 0.25, 0.25, 0.25], ["Cu", "4a", 0, 0, 0], ["Cm", "4b", 0.5, 0.5, 0.5], ["Cl", "24e", 0.2448, 0, 0]]}}, "values": {"formation_energy_eV_per_atom": -2.135, "energy_above_hull_meV_per_atom": 25, "cohesive_energy_eV_per_atom": 3.91, "band_gap_eV": 1.81, "gap_is_direct": true, "least_direct_gap_eV": 1.81, "density_g_per_cm3": 4.63, "volume_Å3_per_atom": 28.29, "magnetic_order": "antiferromagnetic", "kind_of_order_is_decided_in_this_method": false, "net_moment_μB_per_formula_unit": 0.0, "formation_energy_with_spin_orbit_eV_per_atom": -2.127, "band_gap_with_spin_orbit_eV": 1.67, "dimensions_of_bonding": 3, "is_polar": false, "nearest_neighbours_Å": {"Cu–Cl": 2.52, "Cm–Cl": 2.69, "Cs–Cl": 3.69}, "neighbours": {"Cs": "12 Cl at 3.69 Å [CsCl₁₂ cuboctahedron]", "Cu": "6 Cl at 2.52 Å [CuCl₆ octahedron]", "Cm": "6 Cl at 2.69 Å [CmCl₆ octahedron]", "Cl": "1 Cu at 2.52 Å, 1 Cm at 2.69 Å and 4 Cs at 3.69 Å"}, "lowest_mixture_of_other_formulas": [{"formula": "Cs2CmCl5", "space_group": "Pnma", "share_of_atoms": 0.533, "formation_energy_eV_per_atom": -2.54, "structure_is_by_analogy": true}, {"formula": "CsCu2Cl3", "space_group": "P-1", "share_of_atoms": 0.3, "formation_energy_eV_per_atom": -1.24, "structure_is_by_analogy": true}, {"formula": "CsCm2Cl7", "space_group": "Pnma", "share_of_atoms": 0.167, "formation_energy_eV_per_atom": -2.602, "structure_is_by_analogy": true}], "energy_above_that_mixture_meV_per_atom": 25}, "notes_on_the_results": {"notes": ["Through its 6 Cl, Cu shares corners with 6 Cm. Through its 6 Cl, Cm shares corners with 6 Cu. That count leaves out Cs.", "The formation energy is relative to bcc Cs, fcc Cu, antiferromagnetic distorted double hcp Cm and Cl₂ molecules.", "The CsCu₂Cl₃ in the mixture lies 31 meV per atom below a measured form, which is in space group Cmcm (COD 7246301).", "The relaxed crystal is itself among the listed phases, one built by analogy with a form of Cs₂SmCuCl₆.", "The magnetic order is undecided, since the lowest states are too close to rank with confidence. The spins lie 7.4 Å or more apart and hardly couple, so they would be paramagnetic at all but the lowest temperatures."]}, "run_times": {"relaxation_and_ground_state": ["r²SCAN+rVV10 single point, 7 runs (spin-polarised): from 23 s (10 atoms, 3×3×3 k-mesh, light settings) to 84 s (10 atoms, 5×5×5 k-mesh) on 4 vCPUs (Intel Xeon), summing to 6.8 min.", "r²SCAN+rVV10 single point (20 atoms, 64 k-points, spin-polarised): 52 s on 16 vCPUs (Intel Xeon).", "r²SCAN+rVV10 relaxation (10 atoms, 3×3×3 k-mesh, spin-polarised, 5 steps): 2.4 min on 4 vCPUs (Intel Xeon).", "r²SCAN+rVV10 single point with band energies, 3 runs (20 atoms, spin-polarised): from 29 s (64 k-points, bands at 3 k-points) to 41 s (16 k-points, bands at 7 k-points) on 16 vCPUs (Intel Xeon), summing to 1.7 min.", "r²SCAN+rVV10+SOC single point with band energies, 2 runs (20 atoms, 16 k-points): 5.2 min (bands at 7 k-points) and 49 min (with a search for the band edges over many further k-points) on 16 vCPUs (Intel Xeon).", "Together these used 16 vCPU-hours."]}}